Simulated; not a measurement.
{"title": "Al in place of In, by its depth in InP(111)A-2×2", "sort": "surface segregation", "process": "epitaxy on InP from the vapour, or its doping, pretreatment or contamination", "equation": "Al (deep) + In (shallow) → Al (shallow) + In (deep)", "surface": "InP(111)A-2×2: one In vacancy in each 2×2 unit. It is clean.", "series": [{"series": "surface segregation, as the face changes (dopant: Al; its sublattice: cation sites; crystal: InP; cover: none)", "what_changes": "the face", "here": "(111)A-2×2"}, {"series": "surface segregation, as the crystal changes (dopant: Al; its sublattice: cation sites; face: (111)A-2×2; cover: none)", "what_changes": "the crystal", "here": "InP"}, {"series": "surface segregation, as the dopant changes (its sublattice: cation sites; crystal: InP; face: (111)A-2×2; cover: none)", "what_changes": "the dopant", "here": "Al"}], "method": {"slab": "The slab has 10 atomic layers, and was built at the bulk's r²SCAN+rVV10 lattice constants. Its lowest two layers are held, as is the underside's ending of H on three dangling bonds in four. The top's reconstruction and cover were chosen, and weren't tested against others. The dopant was relaxed from the lattice's sites. No other form, such as an interstitial, was searched for. For this record DFT relaxed all but the 33 held atoms of the slab's 126 (AlIn₅₆P₆₀H₉), in a periodic cell of 14.42 by 14.42 Å at 60° (1.80 nm²) that is 27.5 Å high.", "dft": "Plane-wave PAW DFT in our DFT code, with a cutoff of 510 eV (around which the plane waves fade out), a 2×2 mesh of k-points shifted from Γ by 0.5 and 0.5 of a step, Gaussian smearing of 0.02 eV and a dipole correction. Structures were converged on r²SCAN+rVV10's own forces, to 0.03 eV/Å unless a doubt says otherwise, by our optimiser, in which a learned potential only chooses the next point. Each energy is then a single point with a search for lower electronic states, magnetic ones included. The values in HSE06-D3(BJ), rev-vdW-DF2, RPBE and ωB97M-V are such single points on r²SCAN+rVV10's structures, and not those methods' own minima or saddles. RPBE has no dispersion term, so can put a state that dispersion binds, as it does a large adsorbed molecule, far too high.", "search": "Each slab was relaxed by DFT from the built lattice, with no search for rebuilt forms, so a lower form may exist."}, "known_errors": ["This sort of step missed our check against measurements. Against 6 measured segregation enthalpies on Si(001) and Ge(001), r²SCAN+rVV10 was off by 0.29 eV on average (53% of their mean size), and too low in 4. On the same structures the error was 0.30 eV (53%) in HSE06-D3(BJ), 0.26 eV (47%) in rev-vdW-DF2, 0.28 eV (51%) in RPBE. Of 9 differences over 0.3 eV between those cases, r²SCAN+rVV10 had the right sign in 8, and was off by 0.39 eV (72%) on average. The references are all one laboratory's, from growth that may not have reached equilibrium, and no compound was checked.", "On our structures, mostly of non-metals, VASP's single points repeated 133 of r²SCAN+rVV10's barriers to 0.008 eV on average (1% of their mean size), and 159 reaction energies to 0.012 eV (1%). A finer k-mesh moved such values by under 0.01 eV on average (under 1%), and by 0.17 eV at most.", "Segregation energies can depend more on the k-mesh than that average, where the dopant gives a carrier. A dopant can also give its carrier to the surface's own states, and its energy then needn't have levelled off by the deep reference's layer.", "Energies are electronic ones, extrapolated to no smearing, with no zero-point, thermal or entropy terms and no spin–orbit coupling. They hold for this slab and coverage, and the slab's size wasn't varied for this case."], "values": [{"quantity": "segregation energy to the top atomic layer", "definition": "The neutral slab's energy with the Al atom there, less that with it in the fifth atomic layer, so it's negative where the shallower site is favoured. There is one Al atom to 180 Å² of the face, so neither state is the dilute bulk's. Where a layer has several such sites, the lowest counts.", "eV": {"r²SCAN+rVV10": 0.34, "HSE06-D3(BJ)": 0.34, "rev-vdW-DF2": 0.39, "RPBE": 0.35, "ωB97M-V": 0.31}, "agreement": "The slab's 4 methods with dispersion agree on the sign, and span 0.08 eV, or 24% of r²SCAN+rVV10's value. RPBE, without dispersion, has the same sign as r²SCAN+rVV10."}, {"quantity": "segregation energy to the third atomic layer", "definition": "As for the value before, at this site.", "eV": {"r²SCAN+rVV10": -0.02, "HSE06-D3(BJ)": -0.04, "rev-vdW-DF2": -0.01, "RPBE": -0.03, "ωB97M-V": -0.03}, "agreement": "The slab's 4 methods with dispersion agree on the sign, and span 0.03 eV."}], "states": {"about": "All of these are r²SCAN+rVV10's, unless a key names another method. An atom's number is its place in the cell, and a bonded neighbour is any atom within about 1.3 times the sum of the covalent radii, which at a saddle can be a mere contact. A slab's gap and edges are those of the whole thin slab at its k-points, surface states and underside included, so they aren't the material's own. Those points omit Γ, so they can overstate even the slab's gap, and serve only to compare states. The dipole is the whole cell's, and is positive where its positive end is on top.", "each": [{"state": "Al in the top atomic layer", "formula": "AlIn₅₆P₆₀H₉", "forms_relaxed_by_dft": 1, "bonded_neighbours_Å": {"Al4": "P13 2.32, P17 2.32, P14 2.41"}, "bader_charges_e": {"Al4": 2.04}, "gap_eV": {"r²SCAN+rVV10": 1.46, "HSE06-D3(BJ)": 1.84}, "band_edges_from_the_vacuum_eV": {"r²SCAN+rVV10": {"highest_filled": -4.5, "lowest_empty": -3.05}, "HSE06-D3(BJ)": {"highest_filled": -4.68, "lowest_empty": -2.85}}, "dipole_e_Å": 0.15, "positions_Å": "Al4 9.75 4.16 21.11; P13 10.60 2.00 21.09; P14 7.34 4.16 21.04; P17 10.60 6.32 21.09"}, {"state": "Al in the third atomic layer", "formula": "AlIn₅₆P₆₀H₉", "forms_relaxed_by_dft": 2, "bonded_neighbours_Å": {"Al26": "P37 2.39, P38 2.39, P40 2.39, P14 2.40"}, "bader_charges_e": {"Al26": 2.18}, "gap_eV": {"r²SCAN+rVV10": 1.45, "HSE06-D3(BJ)": 1.84}, "band_edges_from_the_vacuum_eV": {"r²SCAN+rVV10": {"highest_filled": -4.48, "lowest_empty": -3.03}, "HSE06-D3(BJ)": {"highest_filled": -4.66, "lowest_empty": -2.82}}, "dipole_e_Å": 0.17, "positions_Å": "P14 7.21 4.16 20.80; Al26 7.21 4.16 18.41; P37 8.34 2.20 17.64; P38 4.95 4.16 17.64; P40 8.34 6.12 17.64"}, {"state": "Al in the fifth atomic layer", "formula": "AlIn₅₆P₆₀H₉", "forms_relaxed_by_dft": 1, "bonded_neighbours_Å": {"Al49": "P59 2.39, P37 2.39, P60 2.40, P63 2.40"}, "bader_charges_e": {"Al49": 2.19}, "gap_eV": {"r²SCAN+rVV10": 1.48, "HSE06-D3(BJ)": 1.86}, "band_edges_from_the_vacuum_eV": {"r²SCAN+rVV10": {"highest_filled": -4.48, "lowest_empty": -3.0}, "HSE06-D3(BJ)": {"highest_filled": -4.66, "lowest_empty": -2.8}}, "dipole_e_Å": 0.17, "positions_Å": "P37 8.41 2.08 17.44; Al49 8.40 2.09 15.05; P59 9.54 0.12 14.33; P60 6.15 2.08 14.24; P63 9.54 4.04 14.24"}]}, "run_times": ["r²SCAN+rVV10 relaxation in our DFT code, with the learned potential PET-MAD choosing the steps, 4 runs (126 atoms): 192 to 620 s each on 16 vCPUs (AMD EPYC, Intel Xeon).", "r²SCAN+rVV10 single point in our DFT code, with a search for lower electronic states, 4 runs (126 atoms): 388 to 935 s each on 16 vCPUs (Intel Xeon).", "rev-vdW-DF2 single point in our DFT code, with a search for lower electronic states, 3 runs (126 atoms): 306 to 364 s each on 16 vCPUs (Intel Xeon).", "RPBE single point in our DFT code, with a search for lower electronic states, 3 runs (126 atoms): 167 to 782 s each on 16 vCPUs (Intel Xeon).", "HSE06-D3(BJ) single point in our DFT code, with a search for lower electronic states, 3 runs (126 atoms): 721 to 768 s each on 32 vCPUs (AMD EPYC, Intel Xeon).", "ωB97M-V single point in our DFT code, with a search for lower electronic states, 3 runs (126 atoms): 3,063 to 6,270 s each on 32 vCPUs (AMD EPYC, Intel Xeon)."]}